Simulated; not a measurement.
{"material": "amorphous Si₆₃H₂₇C₁₀ at 2.323 g/cm³", "family": "covalent amorphous films", "design": {"base": "Si", "second": "C", "second_percent": 10, "third": "H", "third_percent": 27, "fourth": null, "fourth_percent": 0, "packing": 104}, "nominal_atomic_percent": {"C": 10.0, "H": 27.0, "Si": 63.0}, "method": "One cell of this glass, which learned potentials quenched from the melt and DFT then relaxed. One cell's values scatter about the glass's. Springs hindered gas molecules from forming while it was hot, and where there is Si they also hinder any O from bonding to C or H. The density is an input. So fast a quench leaves far more dangling bonds than a real film has, and the composition may really crystallise or unmix. VASP then calculated the cells in r²SCAN+rVV10 at one k-point, without spin. A cell counts as relaxed if no force is over 0.15 eV/Å. A learned potential proposes how the ions follow a strain or a field, and directions in which it slides are pinned. That can leave one cell's modulus a fifth too high. The moduli are Voigt's averages, an upper bound. Neighbours are counted within 0.4 Å of the sum of their covalent radii but not across four-membered rings, and their means are over the atoms other than hydrogen. The mean bond length averages each kind of bond's median, and leaves out bonds to hydrogen. The formation energy is from the elements' crystals and molecules, whose runs had their own cutoff and k-meshes, with no correction. The electrons' responses are plain r²SCAN's. The spectrum is of independent electrons on a finer mesh, with the empty bands raised by HSE06's shift. The index is at 633 nm, from ε∞ in a finite field, with that spectrum's dispersion. A defect's absorption can pull a cell's index below √ε∞.", "check_against_measurements": {"summary": "Against measurements on deposited films, at their measured densities, this method's mean error, and its root-mean-square error in a change, were: Young's modulus 15% high and 31% (9 cases, and 4 with no value); index 31% high and 76% (10 cases, and 7 with no value); dielectric constant κ 4% low and 23% (13 cases, and 1 with no value). Over amorphous materials of all sorts, they were 1% high and 2% for 50 bond lengths, and 1% high and 13% for 53 coordination numbers. The index did no better than predicting no change. No formation energy or thermal conductivity was compared.", "properties": {"Young's modulus": {"bar": "missed, with an error in a change of 31%, against a bar of 22% and 143% for predicting no change", "least_change_taken_as_resolved": "37%"}, "dielectric constant κ": {"bar": "missed, with an error in a change of 23%, against a bar of 15% and 40% for predicting no change", "least_change_taken_as_resolved": "27%"}, "mean bond length": {"bar": "missed, with an error in a change of 2.7% among films, against a bar of 2% and 22% for predicting no change", "least_change_taken_as_resolved": "4%"}, "mean coordination number": {"bar": "missed, with an error in a change of 13% (15% among films), against a bar of 10% and 69% for predicting no change", "least_change_taken_as_resolved": "17%"}}, "failed": {"refractive index": "an error in a change of 76%, against a bar of 3.5% and 18% for predicting no change"}}, "caution": "Some of these results are doubtful; see the notes after them.", "atoms_in_the_cell": {"C": 12, "H": 34, "Si": 78}, "density_g_per_cm3": 2.323, "youngs_modulus_gpa": 113.392, "mean_coordination": 4.044, "mean_bond_length_angstrom": 2.268, "formation_energy_ev_per_atom": 0.211, "pressure_gpa": 4.771, "bulk_modulus_gpa": 80.258, "shear_modulus_gpa": 44.836, "electronic_dielectric_constant": 16.192, "hse06_gap_between_levels_at_gamma_ev": 0.667, "failures": [], "structure_from_the_learned_potential": {"cubic_cell_side_angstrom": 11.919, "positions_angstrom": {"C": [[7.459, 5.862, 9.083], [7.065, 2.835, 9.444], [9.683, 4.056, 5.526], [7.312, 11.912, 0.874], [10.139, 4.904, 6.683], [7.968, 3.216, 0.571], [10.143, 1.154, 1.357], [9.021, 0.766, 10.602], [6.677, 1.942, 5.69], [8.422, 2.398, 3.41], [10.344, 0.922, 9.854], [9.735, 10.092, 0.597]], "H": [[6.525, 1.292, 4.834], [8.101, 6.045, 4.195], [6.68, 2.963, 5.321], [7.056, 11.792, 3.537], [10.738, 2.388, 7.373], [10.172, 1.19, 8.811], [10.493, 3.44, 5.137], [9.304, 5.471, 7.09], [7.077, 0.748, 1.622], [4.938, 4.231, 9.964], [10.498, 0.744, 2.305], [9.098, 2.017, 4.172], [11.753, 4.152, 0.958], [8.89, 3.386, 5.836], [7.09, 2.64, 0.918], [7.645, 1.662, 3.238], [0.194, 10.308, 4.04], [3.261, 8.054, 1.718], [11.037, 1.363, 0.763], [6.533, 5.281, 5.445], [7.649, 1.731, 6.133], [0.467, 6.683, 6.747], [7.768, 5.581, 10.083], [9.311, 4.657, 4.702], [6.67, 0.226, 0.023], [6.945, 10.982, 1.294], [10.879, 5.63, 6.363], [7.466, 4.137, 7.071], [10.946, 1.733, 10.266], [6.443, 5.008, 11.303], [11.194, 3.4, 11.021], [4.562, 11.887, 0.884], [8.37, 6.026, 8.506], [7.926, 3.288, 3.786]], "Si": [[2.951, 5.567, 7.898], [10.901, 9.964, 2.097], [0.783, 4.655, 3.768], [6.586, 7.51, 9.181], [3.362, 8.221, 3.209], [1.538, 3.304, 5.501], [1.837, 6.232, 0.848], [0.922, 7.674, 9.596], [9.974, 10.44, 4.261], [11.581, 11.44, 9.923], [0.408, 1.285, 4.912], [10.135, 3.895, 10.094], [1.431, 6.987, 3.822], [8.318, 2.602, 10.703], [10.609, 11.907, 6.025], [5.925, 6.635, 5.579], [3.6, 0.514, 5.914], [1.278, 3.989, 7.691], [1.355, 11.005, 4.724], [8.265, 8.903, 0.513], [0.242, 11.184, 7.685], [5.303, 1.685, 6.915], [7.003, 8.136, 7.014], [1.417, 9.576, 6.54], [4.094, 6.218, 0.303], [3.522, 8.731, 6.806], [1.238, 0.269, 11.479], [7.897, 11.635, 9.499], [10.1, 8.366, 5.322], [9.254, 8.744, 7.43], [5.112, 9.8, 10.825], [10.329, 6.12, 10.562], [7.29, 4.978, 0.596], [7.338, 8.735, 2.706], [6.227, 1.308, 9.02], [4.157, 2.144, 0.36], [0.919, 11.155, 1.658], [5.206, 1.871, 2.443], [2.837, 10.497, 2.915], [0.943, 8.741, 11.694], [10.272, 6.461, 2.098], [1.811, 3.709, 10.549], [2.755, 2.466, 8.775], [8.861, 7.241, 3.743], [6.908, 10.331, 6.287], [5.551, 5.661, 2.037], [4.223, 1.126, 10.175], [2.267, 4.256, 2.068], [3.501, 0.737, 3.55], [1.308, 1.282, 2.737], [9.284, 2.735, 1.84], [5.565, 7.481, 3.442], [3.59, 6.493, 5.865], [4.383, 3.922, 3.035], [4.398, 10.399, 1.003], [8.877, 6.659, 0.326], [4.019, 4.197, 11.135], [0.35, 7.752, 5.709], [3.745, 10.957, 9.203], [4.548, 3.874, 7.506], [7.36, 9.47, 10.351], [0.711, 5.735, 10.828], [3.066, 7.679, 8.818], [10.784, 9.592, 11.025], [0.204, 7.835, 1.945], [10.968, 4.303, 2.224], [2.612, 10.368, 11.41], [10.526, 8.029, 9.262], [9.091, 11.892, 0.382], [4.746, 10.703, 6.954], [7.631, 10.546, 4.091], [10.919, 3.753, 7.949], [2.239, 0.404, 7.815], [3.734, 4.181, 5.249], [1.828, 2.368, 0.604], [8.806, 11.083, 7.427], [4.649, 7.588, 10.459], [6.762, 4.252, 8.373]]}}, "structure_relaxed_by_dft": {"cubic_cell_side_angstrom": 11.919, "positions_angstrom": {"C": [[7.557, 5.928, 9.039], [6.976, 2.846, 9.498], [9.636, 4.04, 5.425], [7.366, 0.038, 0.827], [10.186, 4.921, 6.52], [8.014, 3.231, 0.532], [10.193, 1.175, 1.313], [9.109, 0.786, 10.553], [6.608, 1.947, 5.784], [8.448, 2.298, 3.397], [10.518, 0.907, 9.934], [9.734, 10.088, 0.552]], "H": [[6.478, 1.235, 4.967], [8.066, 6.113, 4.215], [6.656, 2.944, 5.341], [6.87, 11.807, 3.49], [10.707, 2.407, 7.311], [10.46, 1.253, 8.896], [10.418, 3.39, 5.023], [9.418, 5.591, 6.92], [7.142, 0.786, 1.59], [4.661, 4.074, 9.87], [10.539, 0.777, 2.275], [9.171, 1.966, 4.144], [11.676, 4.25, 0.931], [8.845, 3.391, 5.794], [7.127, 2.651, 0.861], [7.738, 1.492, 3.238], [0.046, 10.138, 4.123], [3.173, 7.91, 1.78], [11.085, 1.414, 0.72], [6.724, 5.294, 5.474], [7.565, 1.746, 6.275], [0.328, 6.721, 6.86], [7.888, 5.66, 10.042], [9.234, 4.625, 4.594], [6.713, 0.276, 11.899], [7.01, 11.018, 1.248], [10.974, 5.556, 6.118], [7.778, 4.012, 7.234], [11.091, 1.673, 10.465], [6.435, 4.985, 11.211], [11.187, 3.41, 10.886], [4.688, 11.757, 0.994], [8.461, 6.104, 8.447], [7.885, 3.14, 3.791]], "Si": [[2.979, 5.467, 7.922], [10.874, 10.02, 2.077], [0.743, 4.675, 3.801], [6.661, 7.577, 9.162], [3.327, 8.164, 3.266], [1.632, 3.268, 5.445], [1.911, 6.333, 0.792], [1.007, 7.697, 9.651], [9.908, 10.529, 4.216], [11.762, 11.384, 9.946], [0.442, 1.233, 4.935], [10.124, 3.935, 9.963], [1.345, 6.986, 3.887], [8.349, 2.614, 10.666], [10.553, 0.049, 6.008], [6.035, 6.61, 5.548], [3.509, 0.574, 5.995], [1.355, 3.879, 7.645], [1.24, 10.899, 4.642], [8.211, 8.94, 0.469], [0.082, 10.99, 7.637], [5.174, 1.837, 6.994], [7.026, 8.185, 6.976], [1.419, 9.532, 6.506], [4.145, 6.177, 0.192], [3.541, 8.724, 6.761], [1.72, 0.187, 11.224], [7.89, 11.708, 9.475], [10.062, 8.45, 5.301], [9.268, 8.84, 7.447], [4.914, 9.798, 10.808], [10.31, 6.151, 10.553], [7.289, 4.976, 0.513], [7.292, 8.776, 2.664], [6.116, 1.331, 9.07], [4.114, 2.157, 0.476], [0.853, 11.321, 1.59], [5.25, 1.817, 2.501], [2.839, 10.489, 2.948], [1.014, 8.612, 11.842], [10.186, 6.47, 2.089], [1.526, 3.611, 10.758], [2.152, 2.195, 9.057], [8.819, 7.3, 3.739], [6.867, 10.367, 6.235], [5.594, 5.674, 1.964], [3.941, 1.153, 10.241], [2.304, 4.444, 2.158], [3.458, 0.774, 3.582], [1.269, 1.323, 2.765], [9.294, 2.729, 1.829], [5.57, 7.462, 3.422], [3.729, 6.416, 5.928], [4.461, 3.928, 2.943], [4.737, 10.258, 1.166], [8.831, 6.695, 0.282], [3.851, 4.102, 11.121], [0.282, 7.733, 5.763], [3.8, 10.991, 9.087], [4.747, 4.12, 7.337], [7.201, 9.579, 10.349], [0.671, 5.752, 10.868], [3.101, 7.614, 8.759], [10.89, 9.567, 11.076], [0.079, 7.883, 2.076], [10.946, 4.326, 2.233], [2.569, 10.236, 0.362], [10.602, 8.069, 9.26], [9.139, 11.916, 0.332], [4.715, 10.739, 6.906], [7.555, 10.605, 4.033], [10.953, 3.794, 7.821], [2.042, 0.241, 7.84], [3.81, 4.199, 5.116], [1.831, 2.536, 0.869], [8.742, 11.154, 7.385], [4.691, 7.563, 10.381], [6.864, 4.3, 8.365]]}}, "notes_on_the_results": {"known_limit": "A later test found that the cells of amorphous Si₆₃H₂₇C₁₀ at 2.323 g/cm³ (a packing of 104) have partly unmixed. On average, Si is 90% of the atoms in a cell's richer half and 44% in the other, where a random mix would give about 70% and 56%. The means over the cells may therefore depend on their size, and needn't be a uniform film's. "}, "run_times": ["melt and quenches on learned NEPs in LAMMPS, and an anneal on PET-MAD-S 1.6, 6 runs (120 to 126 atoms): 5,907 to 6,972 s each on 4 vCPUs (AMD EPYC).", "r²SCAN+rVV10 relaxation in VASP, 6 runs (120 to 126 atoms): 700 to 1,447 s each on 16 vCPUs (AMD EPYC, Intel Xeon).", "r²SCAN response to a field in VASP, 3 runs (120 to 126 atoms): 1,119 to 2,568 s each on 16 vCPUs (AMD EPYC, Intel Xeon).", "r²SCAN+rVV10 force constants in VASP, 3 runs (120 to 126 atoms): 501 to 949 s each on 16 vCPUs (AMD EPYC, Intel Xeon).", "r²SCAN+rVV10 elastic constants in VASP, 6 runs (120 to 126 atoms): 840 to 1,413 s each on 16 vCPUs (AMD EPYC, Intel Xeon).", "HSE06 levels in VASP, 4 runs (120 to 126 atoms): 104 to 161 s each on 16 vCPUs (AMD EPYC).", "r²SCAN optical spectrum in VASP, 4 runs (120 to 126 atoms): 375 to 673 s each on 16 vCPUs (AMD EPYC).", "r²SCAN response to a field in VASP, with no result: 6,923 s on 16 vCPUs (AMD EPYC)."]}